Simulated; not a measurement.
{"formula": "TaMnIrPt", "space_group": "Pmmm", "property": "surface energy and work function", "of": {"face": "(1 1 1)", "termination": "TaMnIrPt, with TaMnIrPt at 2.26 Å beneath it as cut"}, "method": {"name": "r²SCAN on a slab", "program": "dft", "known_error": "In our r²SCAN tests on four faces of Fe and Ni, work functions were 0.25 to 1.0 eV too low, and Fe's mean surface energy matched measurement; other magnets' are untested."}, "notes": ["The slab was started in the crystal's magnetic order, and no other was tried at the face.", "The surface stress is rough: in our test on one face of a metal, it went from 0.8 to 1.9 N/m with the mesh and the thickness.", "The moments are sizes, for each element's outermost atoms, however deep those lie. Each is within a sphere whose radius is about 0.4 of its atom's shortest bond, so a change in that bond at the face changes the value by that alone.", "The cut breaks 7.6 Ir–Pt (2.80 Å), 7.6 Mn–Ir (2.78 Å), 7.6 Mn–Pt (2.72 Å), 7.6 Ta–Ir (2.72 Å), 7.6 Ta–Mn (2.80 Å) and 7.6 Ta–Pt (2.78 Å) bonds per nm², for the two new faces together.", "The slab is bare and stoichiometric. A learned potential (PET-OMat) chose its cut and starting positions, from which r²SCAN relaxed it. A reconstruction may have been missed, and no other thickness was tried.", "The values leave out spin–orbit coupling.", "The remaining notes are on the crystal's structure and ground state.", "r²SCAN can give a metal moments that are too large, or that the real one lacks, and can choose the wrong order."], "values": {"surface_energy_J_per_m2": 2.08, "work_function_eV": 4.71, "tensile_surface_stress_averaged_over_directions_N_per_m": 2.5, "outer_atoms_move_out_from_slab_middle_A": {"Ta": -0.02, "Mn": 0.2, "Pt": -0.01, "Ir": -0.09}, "moment_within_spheres_of_topmost_atoms_μB": {"Mn": 4.03, "Ta": 0.26}, "their_moment_within_spheres_in_the_crystal_μB": {"Mn": 3.36, "Ta": 0.42}}, "structure": {"cell": {"a": 3.879, "b": 3.816, "c": 4.036}, "sites": [["Ta", "1a", 0, 0, 0], ["Mn", "1d", 0.5, 0, 0.5], ["Ir", "1f", 0.5, 0.5, 0], ["Pt", "1g", 0, 0.5, 0.5]], "relaxed_in": "r²SCAN", "starting_structure": "a calculated one from the Alexandria database", "slab": {"atoms": 20, "thickness_A": 11.3, "surface_cell": {"a": 5.44, "b": 5.6, "gamma": 60.4}}}, "ground_state": {"method": "r²SCAN", "program": "dft", "energy_above_hull_meV_per_atom": 91, "magnetic_order": "ferromagnetic"}, "run_times": {"this_property": ["The learned potential PET-OMat, first guess at the structure, which DFT may not use (4 atoms): 9 s on 4 vCPUs (AMD EPYC).", "The learned potential PET-OMat, screening and relaxations of candidate slabs, 3 runs (at most 96 atoms): from 24 s (1 face) to 71 s (12 faces) on 16 vCPUs (Intel Xeon), summing to 2.0 min.", "r²SCAN relaxation in a fixed cell, 3 runs (spin-polarised, cell with vacuum): from 48 s (20 atoms, 49 k-points, 7 steps) to 68 s (12 atoms, 100 k-points, 5 steps) on 16 vCPUs, summing to 2.9 min.", "r²SCAN single point, 6 runs (spin-polarised): from 15 s (4 atoms, 3,570 k-points) to 82 s (20 atoms, 100 k-points, cell with vacuum) on 16 vCPUs, summing to 4.0 min.", "Together these used 2.4 vCPU-hours.", "These runs were for 3 cuts of its faces together."]}}